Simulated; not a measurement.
{"formula": "Li3CmBi2", "space_group": "P-3m1", "property": "relaxed structure and formation energy", "method": {"name": "r²SCAN", "program": "dft", "known_error": "On compounds of Pa to Cm in our tests, with or without rVV10, it missed over 50 measured formation enthalpies by 0.07 to 0.08 eV per atom and 147 volumes by 2.2% on average."}, "notes": ["DFT took every step of the relaxation. No distortion of lower symmetry was looked for, except any that an order of spins or orbitals brings, so the crystal may be unstable against one.", "The values with spin–orbit coupling rest on a further run, with no atom moved and the spins started along c. All the others leave it out. With Pa to Cm we haven't tested the coupling's effect on the formation energy against measurement, and it can differ much between functionals and between programs.", "The hull is built from a list of measured and predicted phases of these elements, in the same method. Most of those were relaxed by a learned potential and then loosely by DFT, which in a few left the potential's cell as it was.", "In our tests the cohesive energies of Th to Cm missed by up to 1 eV per atom.", "Without spin–orbit coupling, which lowers free atoms of Tl, Pb, Bi and Po, the cohesive energy is too high.", "The density takes Cm's mass number as 247.", "The states at the Fermi level are averaged over about 0.1 eV.", "A label such as Li1 counts that element's sites, in the structure's order.", "Our list of phases has no other structure of this formula, so none was compared.", "Nearly all the compounds of Cm from which the hull is built are copies of like elements' compounds, so a missing competing phase is likelier than usual.", "Curium has no stable isotope, so this crystal is radioactive.", "r²SCAN can choose the wrong magnetic order in a metal."], "caution": "Some of these results are doubtful; see the notes after them.", "structure": {"cell": {"a": 4.67, "c": 7.419}, "sites": [["Li", "1a", 0, 0, 0], ["Li", "2d", "1/3", "2/3", 0.1464], ["Cm", "1b", 0, 0, 0.5], ["Bi", "2d", "1/3", "2/3", 0.7501]], "relaxed_in": "r²SCAN", "before_relaxation": {"source": "a guess, made by putting other elements into another crystal's structure, with its cell estimated from like compounds, by learned potentials and a fit to DFT's volumes", "space_group": "P-3m1", "cell": {"a": 4.666, "c": 7.391}, "sites": [["Li", "1a", 0, 0, 0], ["Li", "2d", "1/3", "2/3", 0.1504], ["Cm", "1b", 0, 0, 0.5], ["Bi", "2d", "1/3", "2/3", 0.7539]]}}, "values": {"formation_energy_eV_per_atom": -0.767, "energy_above_hull_meV_per_atom": 0, "cohesive_energy_eV_per_atom": 2.95, "band_gap_eV": 0.0, "states_at_fermi_level_per_eV_per_atom": 0.03, "unenhanced_sommerfeld_coefficient_mJ_per_K2_per_mol_of_atoms": 0.08, "density_g_per_cm3": 8.13, "volume_Å3_per_atom": 23.36, "magnetic_order": "ferromagnetic", "kind_of_order_is_decided_in_this_method": false, "net_moment_μB_per_formula_unit": 7.0, "formation_energy_with_spin_orbit_eV_per_atom": -0.74, "band_gap_with_spin_orbit_eV": 0.0, "states_at_fermi_level_with_spin_orbit_per_eV_per_atom": 0.07, "dimensions_of_bonding": 3, "is_polar": false, "nearest_neighbours_Å": {"Li–Bi": 2.8, "Li–Li": 2.91, "Cm–Bi": 3.27}, "neighbours": {"Li1": "6 Li at 2.91 Å, 6 Bi at 3.27 Å and 2 Cm at 3.71 Å", "Li2": "4 Bi (3 at 2.80 and 1 at 2.94 Å), 3 Li at 2.91 Å and 3 Cm at 3.76 Å [3 more Li at 3.46 Å]", "Cm": "6 Bi at 3.27 Å and 8 Li (2 at 3.71 and 6 at 3.76 Å)", "Bi": "7 Li (3 at 2.80, 1 at 2.94 and 3 at 3.27 Å) and 3 Cm at 3.27 Å"}, "lowest_mixture_of_other_formulas": [{"formula": "Li3Bi", "space_group": "P6_3/mmc", "share_of_atoms": 0.667, "formation_energy_eV_per_atom": -0.631, "structure_is_from": "the Materials Project"}, {"formula": "CmBi", "space_group": "Fm-3m", "share_of_atoms": 0.333, "formation_energy_eV_per_atom": -0.966}], "energy_above_that_mixture_meV_per_atom": -24}, "notes_on_the_results": {"notes": ["Another state ties with parallel spins, which are shown by convention.", "The formation energy is relative to bcc Li, antiferromagnetic distorted double hcp Cm and rhombohedral Bi.", "The relaxed crystal is itself among the listed phases, one built by analogy with a form of Li₃NdBi₂.", "The magnetic order is undecided, since the lowest states are too close to rank with confidence.", "The gap depends on the order: in r²SCAN and on the same k-points, another state, with opposed spins and no net moment, has a gap of 0.37 eV.", "It has no gap, as the valence and conduction bands overlap, by at least 0.42 eV.", "With spin–orbit coupling it has no gap, as the valence and conduction bands, of both spins together, overlap by at least 0.81 eV. Without it there is none, as they overlap by at least 0.42 eV. The two overlaps come from different k-points, so a change in them needn't all be the coupling's."]}, "run_times": {"relaxation_and_ground_state": ["r²SCAN single point, 4 runs (spin-polarised): from 23 s (6 atoms, 75 k-points) to 96 s (6 atoms, 756 k-points) on 4 vCPUs (Intel Xeon), summing to 3.2 min.", "r²SCAN single point, 3 runs (12 atoms, spin-polarised): from 7 s (144 k-points, light settings) to 40 s (378 k-points) on 16 vCPUs, summing to 60 s.", "r²SCAN relaxation (6 atoms, 320 k-points, spin-polarised, 5 steps): 38 s on 16 vCPUs (Intel Xeon).", "r²SCAN single point with band energies, 3 runs (6 atoms, 756 k-points, spin-polarised): from 8 s (bands at 27 k-points) to 47 s (bands at 666 k-points) on 16 vCPUs, summing to 68 s.", "r²SCAN single point with band energies (6 atoms, 756 k-points, bands at 11 k-points, spin-polarised): 38 s on 4 vCPUs (Intel Xeon).", "r²SCAN single point with density of states (6 atoms, 144 k-points, 1,152-point k-mesh for the density of states, spin-polarised): 15 s on 16 vCPUs (Intel Xeon).", "r²SCAN+SOC single point with density of states (6 atoms, 144 k-points, 1,152-point k-mesh for the density of states): 34 s on 16 vCPUs (AMD EPYC).", "r²SCAN+SOC single point with band energies (6 atoms, 144 k-points, bands at 18 k-points): 2.6 min on 4 vCPUs (Intel Xeon).", "Together these used 83 vCPU-minutes."]}}